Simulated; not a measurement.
{"formula": "YCrPaO6", "space_group": "P312", "property": "effective masses", "method": {"name": "r²SCAN without spin–orbit coupling or phonons, as the bare bands' conductivity masses, averaged over each edge's carriers at 300 K", "program": "The DFT code and BoltzTraP2 26.3.1"}, "notes": ["A carrier's mass is the harmonic mean over directions.", "The distance to the next band is the least at one k-point, among the states within 0.1 eV of the edge.", "The moments are held in their order, which a real crystal may have lost at 300 K. Another order, even of nearly the same energy, can halve or double a heavy mass.", "In reality an actinide's 5f bands are much changed by spin–orbit coupling and by correlation, which are left out, so the figures for any edge that is made of them are only a rough guide.", "The remaining notes are on the crystal's structure and ground state.", "Few compounds of Pa have been made, so a missing competing phase is likelier than usual.", "r²SCAN can choose the wrong magnetic order, or give one to a crystal that really has none."], "caution": "Some of these results are doubtful; see the notes after them.", "values": {"electron_mass_mₑ": 3.1, "electron_masses_by_direction_mₑ": {"in the ab plane": 2.3, "along c": 10}, "electron_density_of_states_mass_mₑ": 2.8, "effective_density_of_conduction_states_at_300_K_per_cm3": 1.2e+20, "distance_to_the_next_conduction_band_of_its_spin_eV": 1.47, "hole_mass_mₑ": 8.8, "hole_masses_by_direction_mₑ": {"in the ab plane": 6.7, "along c": 24}, "hole_density_of_states_mass_mₑ": 16, "effective_density_of_valence_states_at_300_K_per_cm3": 1.6e+21, "distance_to_the_next_valence_band_of_its_spin_eV": 0.05}, "structure": {"cell": {"a": 5.302, "c": 4.755}, "sites": [["Y", "1a", 0, 0, 0], ["Cr", "1c", "1/3", "2/3", 0], ["Pa", "1f", "2/3", "1/3", 0.5], ["O", "6l", 0.0248, 0.3763, 0.2325]], "relaxed_in": "r²SCAN", "starting_structure": "a calculated one from the Alexandria database"}, "ground_state": {"method": "r²SCAN", "program": "dft", "energy_above_hull_meV_per_atom": 238, "magnetic_order": "antiferromagnetic"}, "notes_on_the_results": {"notes": ["HSE06 puts a band edge in another valley, so the masses may differ from these.", "The gap of these bands, 0.37 eV, is well under HSE06's, 2.08, but HSE06 can overstate the gaps of such compounds, so either may be the nearer.", "The real crystal may be a metal, without these band edges.", "The magnetic cell is twice as large as the crystal's primitive cell. That folds the bands, so the next band can be the same one, brought from another wavevector.", "The remaining notes are on the crystal's structure and ground state.", "Without a U, the gap in r²SCAN of a compound with moments on an open d shell can be several times too narrow."], "on_the_method": {"known_error": "We have no test on magnets or on bands as narrow as its electrons' and holes', whose masses depend strongly on the functional, and whose real carriers often hop as small polarons."}}, "run_times": {"this_property": ["r²SCAN single point with band energies, 5 runs (18 atoms, 600 k-points, spin-polarised): from 16 s (bands at 1 k-point) to 2.8 min (bands at 320 k-points) on 16 vCPUs, summing to 5.7 min.", "BoltzTraP2, band interpolation and Boltzmann transport (18 atoms, 8 bands, 169 irreducible k-points): 4 s on 4 vCPUs (AMD EPYC).", "Together these used 91 vCPU-minutes."]}}